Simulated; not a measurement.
{"formula": "BaRhIn6", "space_group": "P4/mmm", "property": "plasma frequency and Fermi velocity", "method": {"name": "r²SCAN", "program": "The DFT code and BoltzTraP2 26.3.1", "known_error": "In our tests on 28 metals, its plasma frequencies missed the measured ones by 13% in the median and were mostly too high, most of all in the magnets Fe and FeSn, at 1.7 and 2.6 times the measured."}, "notes": ["BoltzTraP2 interpolated the bands from 252 irreducible k-points. The sums over the Fermi surface are at 300 K, without spin–orbit coupling. The plasma frequency is Drude's, unscreened. All electrons are taken to have one mean free path λ, which isn't calculated. Correlations that make electrons heavier are left out."], "structure": {"cell": {"a": 4.727, "c": 9.367}, "sites": [["Ba", "1a", 0, 0, 0], ["Rh", "1b", 0, 0, 0.5], ["In", "2h", 0.5, 0.5, 0.15], ["In", "4i", 0, 0.5, 0.3422]], "relaxed_in": "r²SCAN", "starting_structure": "a calculated one from the Alexandria database"}, "values": {"plasma_frequency_eV": 4.68, "rms_fermi_velocity_1e5_m_per_s": 7.87, "resistivity_times_mean_free_path_1e-16_ohm_m2": 18.7, "lowest_plasma_frequency_eV": 3.58, "highest_plasma_frequency_eV": 5.15, "resistivity_times_mean_free_path_along_best_axis_1e-16_ohm_m2": 15.5, "resistivity_times_mean_free_path_along_worst_axis_1e-16_ohm_m2": 31.7}, "ground_state": {"method": "r²SCAN", "program": "dft", "energy_above_hull_meV_per_atom": 33, "magnetic_order": "none"}, "notes_on_the_results": {"notes": ["The plasma frequency is 5.15 eV in the ab plane and 3.58 along c, with a root mean square of 4.68. On their own k-mesh, these sums have 0.35 states per eV and atom at the Fermi level.", "The resistivity times λ is 15.5 × 10⁻¹⁶ Ω m² in the ab plane and 31.7 along c, with a harmonic mean of 18.7."]}, "run_times": {"this_property": ["r²SCAN single point with band energies, 2 runs (8 atoms, 216 k-points): 14 s (bands at 50 k-points) and 19 s (bands at 105 k-points) on 4 vCPUs (AMD EPYC).", "r²SCAN single point with band energies, 3 runs (8 atoms, 216 k-points): from 10 s to 20 s (both of those: bands at 320 k-points) on 16 vCPUs (AMD EPYC), summing to 44 s.", "BoltzTraP2, band interpolation and Boltzmann transport, 3 runs (8 atoms, 4 bands): from 5 s (50 irreducible k-points) to 6 s (252 irreducible k-points) on 4 vCPUs (AMD EPYC), summing to 17 s.", "Together these used 15 vCPU-minutes."]}}